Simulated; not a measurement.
{"formula": "Rb2CoBr2F2", "space_group": "C2/m", "property": "effective masses", "method": {"name": "r²SCAN+U+rVV10 without spin–orbit coupling or phonons, as the bare bands' conductivity masses, averaged over each edge's carriers at 300 K", "program": "The DFT code and BoltzTraP2 26.3.1"}, "notes": ["A carrier's mass is the harmonic mean over directions.", "The distance to the next band is the least at one k-point, among the states within 0.1 eV of the edge.", "A density-of-states mass is that of one band with both spins which would hold as many carriers.", "The moments are held in their order, which a real crystal may have lost at 300 K. Another order, even of nearly the same energy, can halve or double a heavy mass.", "Values are capped at 50 mₑ. A heavier mass is only rough, and the interpolation's noise can make it far too light.", "These masses can depend strongly on the U, and with the same U two codes differed by a quarter in one of our tests. Real carriers in such a crystal may hop as small polarons, which are left out.", "Coordinates of k are in the reciprocal axes of the conventional cell.", "The remaining notes are on the crystal's structure and ground state.", "In our tests on five chlorides and bromides, the gap in r²SCAN with a U was up to 1.5 eV too narrow. We have tested no fluoride, whose gap may be several eV too narrow.", "r²SCAN+U+rVV10 can choose the wrong magnetic order, or give one to a crystal that really has none."], "caution": "Some of these results are doubtful; see the notes after them.", "values": {"electron_mass_mₑ": "over 50", "electron_masses_by_direction_mₑ": {"along b": 36, "at 16° from c": "over 50", "at 16° from the normal to the bc plane": "over 50"}, "electron_density_of_states_mass_mₑ": 15, "effective_density_of_conduction_states_at_300_K_per_cm3": 1.5e+21, "conduction_bottom_at": "zone-boundary point k = (1, 0, 0)", "distance_to_the_next_conduction_band_of_its_spin_eV": 0.42, "distance_to_the_conduction_bottom_of_the_other_spin_eV": 1.1, "hole_mass_mₑ": 7.5, "hole_masses_by_direction_mₑ": {"at 2° from c": 4.0, "along b": 7.3, "at 2° from the normal to the bc plane": "over 50"}, "hole_density_of_states_mass_mₑ": 6.7, "effective_density_of_valence_states_at_300_K_per_cm3": 4.4e+20, "valence_top_at": "zone-boundary point k = (0.5, 0.5, 0)", "distance_to_the_next_valence_band_of_its_spin_eV": 0.42, "distance_to_the_valence_top_of_the_other_spin_eV": 0.18}, "structure": {"cell": {"a": 12.915, "b": 4.047, "c": 7.546, "beta": 120.99}, "sites": [["Rb", "4i", 0.1835, 0, 0.7218], ["Co", "2a", 0, 0, 0], ["Br", "4i", 0.4552, 0, 0.7259], ["F", "4i", 0.165, 0, 0.069]], "relaxed_in": "r²SCAN+U+rVV10 (U = 2.3 eV on Co)", "starting_structure": "a calculated one from the Alexandria database"}, "ground_state": {"method": "r²SCAN+U+rVV10", "program": "dft", "energy_above_hull_meV_per_atom": 52, "magnetic_order": "ferromagnetic", "kind_of_order_is_decided_in_this_method": false}, "notes_on_the_results": {"notes": ["Electrons, whose edge lies at the zone-boundary point k = (1, 0, 0): 36.1 mₑ along b, 130 at 16° from c and 390 at 16° from the normal to the bc plane, with a harmonic mean of 79. Their density-of-states mass, that of one band with both spins which would hold as many carriers as all their valleys do, is 15.0 mₑ. At the edge's own wavevector, the next band of its spin lies 0.66 eV higher. Among the states within 0.1 eV of the edge, that vertical distance falls to about 0.42 eV. The other spin's edge lies about 1.10 eV higher.", "Holes, whose edge lies at the zone-boundary point k = (0.5, 0.5, 0): 3.96 mₑ at 2° from c, 7.34 along b and 78 at 2° from the normal to the bc plane, with a harmonic mean of 7.47. Their density-of-states mass, that of one band with both spins which would hold as many carriers as all their valleys do, is 6.74 mₑ. At the edge's own wavevector, the next band of its spin lies 0.59 eV lower. Among the states within 0.1 eV of the edge, that vertical distance falls to about 0.42 eV. The other spin's edge lies about 0.18 eV lower.", "HSE06 puts the conduction bottom near k = (0, 0.47, 0), so the electrons' masses may differ from these.", "HSE06 puts the valence top near k = (0, 0.47, 0), so the holes' masses may differ from these.", "The remaining notes are on the crystal's structure and ground state.", "The magnetic order is undecided, since the lowest states are too close to rank with confidence."], "on_the_method": {"known_error": "We have no test on magnets or on bands as narrow as its electrons' and holes', whose masses depend strongly on the functional and the U, and whose real carriers often hop as small polarons."}}, "run_times": {"this_property": ["r²SCAN+U+rVV10 single point with band energies, 5 runs (7 atoms, 240 k-points, spin-polarised): from 16 s (bands at 88 k-points) to 29 s (bands at 320 k-points) on 16 vCPUs (Intel Xeon), summing to 1.7 min.", "BoltzTraP2, band interpolation and Boltzmann transport (7 atoms, 5 bands, 337 irreducible k-points): 5 s on 4 vCPUs (AMD EPYC).", "Together these used 28 vCPU-minutes."]}}